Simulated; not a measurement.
{"formula": "CuZn8", "space_group": "I4/mmm", "property": "orbital make-up of the electronic states", "method": {"name": "r²SCAN, with Löwdin's projections of the states", "program": "our DFT code", "known_error": "In our tests on 61 crystals, our DFT code and VASP agreed within 0.05 eV on a centre and 1 point on a share nine times in ten, but another choice of orbitals often changes a share by 10 to 60% of itself, and typically moves a centre by 0.1 eV, or by 0.3 for an early metal's d and 0.7 for a metal's p."}, "notes": ["Our DFT code projects the states on free atoms' orbitals, made orthogonal by Löwdin's method, and our own script averages over energy, so counts and shares are approximate.", "A shell's centre is the mean energy of the middle 80% of its filled states, over all its element's atoms, and its marks are the means around their 10% and 90% points. Its count includes its share of the bonds, so a formally empty shell has one too.", "In our tests against measurement (in arXiv:1505.05245 and arXiv:2007.11150), r²SCAN put the d states of Zn and Cd 1.6 to 3.2 eV too high.", "Energies are from the Fermi level, and states are counted down to −12 eV, or −17 for Zn 3d. A shell may have gaps between its marks, so its centre is a mean and needn't be a level. Weight in a distant band can pull a mark far out, and the centre too.", "Densities of states are of both spins, and are converged to about 5%, except beside narrow peaks and in dips. Those at the Fermi level are averaged over about 0.1 eV, so beside a steep edge they take in its tail."], "caution": "Some of these results are doubtful; see the notes after them.", "structure": {"cell": {"a": 8.086, "c": 3.793}, "sites": [["Cu", "2a", 0, 0, 0], ["Zn", "8h", 0.3361, 0.3361, 0], ["Zn", "8i", 0.3304, 0, 0]], "relaxed_in": "r²SCAN", "starting_structure": "a calculated one from the Alexandria database"}, "values": {"filled_shells": {"Cu 3d": {"electrons_per_atom": 9.8, "centre_eV": -3.59, "lower_mark_eV": -4.4, "upper_mark_eV": -2.7}, "Zn 3d": {"electrons_per_atom": 10.0, "centre_eV": -8.04, "lower_mark_eV": -8.7, "upper_mark_eV": -7.5}}, "states_at_the_fermi_level_per_eV_per_atom": 0.29, "mean_states_per_eV_per_atom_in_ranges_from_the_fermi_level": {"−1.5 to 0 eV": 0.25, "−0.3 to 0 eV": 0.29, "0 to 0.3 eV": 0.3, "0 to 1.5 eV": 0.28}, "shares_at_the_fermi_level_percent": {"Cu 3d": 4, "Zn 3d": 3, "the rest": 93}, "states_at_the_fermi_level_per_eV_per_atom_of_its_element": {"Cu 3d": 0.099, "Zn 3d": 0.01}}, "ground_state": {"method": "r²SCAN", "program": "our DFT code", "energy_above_hull_meV_per_atom": 52, "magnetic_order": "none"}, "notes_on_the_results": {"notes": ["Within 1.5 eV of the Fermi level the density of states, per eV and atom and averaged over about 0.1 eV, is highest (0.31) at +0.30 eV. Within 1.5 eV of the Fermi level it is lowest (0.22) at −0.90 eV.", "The rest of the states lies in shells that aren't named, such as most elements' outer s, or in no orbital, as between the atoms. At the Fermi level it is so large that the named shells are a poor description. Most metals' empty p shells aren't projected on, so their neighbours' counts and shares take in part of that weight."]}, "run_times": {"this_property": ["Our DFT code, r²SCAN single point with density of states (9 atoms, 10×10×10 k-mesh, 19×19×19 k-mesh for the density of states): 22 s on 16 vCPUs (AMD EPYC)."]}}